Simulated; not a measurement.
{"formula": "Cs5NaBr6", "space_group": "C2/m", "property": "band gap", "method": {"name": "HSE06, without phonons or spin–orbit coupling, but for the values that name the coupling", "program": "dft"}, "notes": ["The change that spin–orbit coupling makes to the gap is from HSE06 made self-consistent with it."], "values": {"band_gap_eV": 5.36, "gap_type": "direct", "valence_top_at": "Γ", "conduction_bottom_at": "Γ", "least_direct_gap_eV": 5.36, "band_gap_with_spin_orbit_eV": 5.19, "least_direct_gap_with_spin_orbit_eV": 5.19}, "structure": {"cell": {"a": 8.639, "b": 14.842, "c": 8.553, "beta": 109.68}, "sites": [["Cs", "2a", 0, 0, 0], ["Cs", "4g", 0, 0.3236, 0], ["Cs", "4h", 0, 0.1636, 0.5], ["Na", "2d", 0, 0.5, 0.5], ["Br", "4i", 0.2802, 0, 0.739], ["Br", "8j", 0.2237, 0.3502, 0.7261]], "relaxed_in": "r²SCAN+rVV10", "starting_structure": "a calculated one from the Alexandria database"}, "ground_state": {"method": "r²SCAN+rVV10", "program": "dft", "energy_above_hull_meV_per_atom": 70, "band_gap_eV": 4.68, "magnetic_order": "none"}, "notes_on_the_results": {"on_the_method": {"known_error": "In our tests on ten ionic halides to which it gave 4 to 6 eV, HSE06 was 1.1 to 2.6 eV narrower than the measured band gap."}}, "run_times": {"this_property": ["HSE06 single point with band energies, 2 runs (12 atoms): 28 s (18 k-points, bands at 6 k-points) and 34 s (8 k-points, bands at 5 k-points) on 16 vCPUs (Intel Xeon).", "r²SCAN+SOC single point with band energies (12 atoms, 18 k-points, with a search for the band edges over many further k-points): 12 s on 16 vCPUs (Intel Xeon).", "HSE06+SOC single point (12 atoms, 8 k-points): 58 s on 16 vCPUs (Intel Xeon).", "r²SCAN single point (12 atoms, 3×3×3 k-mesh): 12 s on 4 vCPUs (Intel Xeon).", "r²SCAN single point (12 atoms, 100 k-points): 13 s on 16 vCPUs (Intel Xeon).", "r²SCAN single point with band energies, 2 runs (12 atoms, 3×3×3 k-mesh): 15 s (bands at 75 k-points) and 19 s (bands at 39 k-points) on 16 vCPUs (Intel Xeon).", "r²SCAN single point with band energies (12 atoms, 3×3×3 k-mesh, bands at 17 k-points): 23 s on 4 vCPUs (Intel Xeon).", "Together these used 50 vCPU-minutes."]}}